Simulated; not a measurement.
{"material": "amorphous B₄₃H₃₀N₂₇ at 2.489 g/cm³", "family": "covalent amorphous films", "design": {"base": "B", "second": "N", "second_percent": 27, "third": "H", "third_percent": 30, "fourth": null, "fourth_percent": 0, "packing": 93}, "nominal_atomic_percent": {"B": 43.0, "H": 30.0, "N": 27.0}, "method": "One cell of this glass, which learned potentials quenched from the melt and DFT then relaxed. One cell's values scatter about the glass's. Springs hindered gas molecules from forming while it was hot, and where there is Si they also hinder any O from bonding to C or H. The density is an input. So fast a quench leaves far more dangling bonds than a real film has, and the composition may really crystallise or unmix. VASP then calculated the cells in r²SCAN+rVV10 at one k-point, without spin. A cell counts as relaxed if no force is over 0.15 eV/Å. A learned potential proposes how the ions follow a strain or a field, and directions in which it slides are pinned. That can leave one cell's modulus a fifth too high. The moduli are Voigt's averages, an upper bound. Neighbours are counted within 0.4 Å of the sum of their covalent radii but not across four-membered rings, and their means are over the atoms other than hydrogen. The mean bond length averages each kind of bond's median, and leaves out bonds to hydrogen. The formation energy is from the elements' crystals and molecules, whose runs had their own cutoff and k-meshes, with no correction. The electrons' responses are plain r²SCAN's. The spectrum is of independent electrons on a finer mesh, with the empty bands raised by HSE06's shift. The index is at 633 nm, from ε∞ in a finite field, with that spectrum's dispersion. A defect's absorption can pull a cell's index below √ε∞.", "check_against_measurements": {"summary": "Against measurements on deposited films, at their measured densities, this method's mean error, and its root-mean-square error in a change, were: Young's modulus 15% high and 31% (9 cases, and 4 with no value); index 31% high and 76% (10 cases, and 7 with no value); dielectric constant κ 4% low and 23% (13 cases, and 1 with no value). Over amorphous materials of all sorts, they were 1% high and 2% for 50 bond lengths, and 1% high and 13% for 53 coordination numbers. The index did no better than predicting no change. No formation energy or thermal conductivity was compared.", "properties": {"Young's modulus": {"bar": "missed, with an error in a change of 31%, against a bar of 22% and 143% for predicting no change", "least_change_taken_as_resolved": "37%"}, "dielectric constant κ": {"bar": "missed, with an error in a change of 23%, against a bar of 15% and 40% for predicting no change", "least_change_taken_as_resolved": "27%"}, "mean bond length": {"bar": "missed, with an error in a change of 2.7% among films, against a bar of 2% and 22% for predicting no change", "least_change_taken_as_resolved": "4%"}, "mean coordination number": {"bar": "missed, with an error in a change of 13% (15% among films), against a bar of 10% and 69% for predicting no change", "least_change_taken_as_resolved": "17%"}}, "failed": {"refractive index": "an error in a change of 76%, against a bar of 3.5% and 18% for predicting no change"}}, "atoms_in_the_cell": {"B": 54, "H": 38, "N": 34}, "density_g_per_cm3": 2.489, "youngs_modulus_gpa": 345.784, "mean_coordination": 4.273, "mean_bond_length_angstrom": 1.605, "formation_energy_ev_per_atom": -0.426, "pressure_gpa": 16.383, "static_dielectric_constant": 7.905, "refractive_index": 2.683, "bulk_modulus_gpa": 235.357, "shear_modulus_gpa": 137.748, "electronic_dielectric_constant": 5.326, "hse06_gap_between_levels_at_gamma_ev": 1.838, "failures": [], "structure_from_the_learned_potential": {"cubic_cell_side_angstrom": 9.015, "positions_angstrom": {"B": [[0.348, 5.801, 2.485], [0.953, 4.944, 5.217], [3.815, 7.888, 8.565], [2.923, 1.668, 3.844], [0.818, 8.311, 7.255], [5.418, 7.743, 8.231], [3.937, 3.311, 7.322], [4.239, 1.203, 6.052], [8.572, 5.452, 7.22], [8.932, 4.017, 3.176], [1.935, 1.844, 6.654], [5.263, 1.641, 8.585], [1.118, 6.46, 8.924], [7.448, 4.73, 5.227], [1.572, 7.628, 5.008], [5.385, 6.485, 3.571], [8.802, 8.534, 0.481], [4.689, 1.582, 2.284], [6.782, 1.053, 0.476], [3.36, 0.634, 1.731], [8.06, 0.96, 7.452], [2.915, 7.057, 7.255], [5.306, 5.865, 1.809], [6.237, 2.85, 6.504], [5.781, 3.929, 1.397], [8.848, 3.047, 6.278], [1.06, 0.09, 2.983], [6.087, 0.228, 8.183], [3.449, 8.046, 1.193], [3.228, 0.376, 0.067], [5.009, 4.543, 5.279], [4.467, 0.265, 7.656], [3.998, 8.214, 4.446], [6.107, 5.327, 7.445], [3.421, 3.959, 2.573], [1.82, 4.288, 7.258], [3.984, 1.858, 0.73], [4.717, 3.047, 4.493], [4.715, 6.786, 5.994], [8.659, 0.176, 5.115], [8.202, 6.753, 4.542], [1.466, 2.385, 2.407], [2.67, 2.932, 0.428], [4.96, 7.309, 0.899], [6.892, 5.556, 2.896], [2.766, 6.576, 8.906], [4.917, 8.644, 2.224], [6.255, 0.879, 2.08], [7.707, 5.933, 0.576], [8.235, 7.63, 2.155], [0.629, 4.355, 1.5], [6.316, 8.35, 0.749], [5.759, 2.25, 1.144], [3.492, 3.76, 5.7]], "H": [[8.073, 1.147, 4.717], [3.681, 6.269, 6.565], [3.079, 6.286, 4.429], [5.645, 3.594, 8.334], [2.146, 2.388, 4.38], [6.733, 7.132, 6.746], [0.832, 4.279, 4.125], [2.602, 0.364, 5.301], [5.489, 3.9, 4.099], [0.38, 6.571, 6.043], [1.764, 2.197, 0.128], [5.17, 5.058, 8.117], [8.871, 1.629, 0.392], [2.111, 0.502, 8.842], [7.06, 0.901, 2.944], [7.63, 2.822, 7.936], [8.928, 3.594, 0.883], [3.339, 4.772, 8.671], [6.89, 8.309, 4.096], [3.42, 5.804, 0.478], [6.932, 8.126, 5.66], [2.595, 7.419, 1.737], [0.57, 4.583, 8.611], [2.635, 7.245, 3.227], [7.336, 6.01, 5.127], [6.963, 3.451, 3.57], [1.49, 1.467, 5.646], [6.842, 0.252, 7.247], [1.997, 0.961, 7.401], [7.506, 4.282, 8.602], [3.094, 4.657, 3.488], [0.015, 2.541, 5.244], [8.792, 1.902, 3.584], [6.139, 1.446, 4.868], [0.817, 2.698, 8.15], [1.389, 6.132, 2.889], [8.336, 6.601, 6.954], [4.532, 7.976, 5.694]], "N": [[1.02, 2.955, 7.188], [7.554, 7.522, 0.858], [5.506, 2.021, 5.42], [7.54, 8.081, 4.858], [2.815, 7.259, 4.235], [2.964, 3.916, 8.256], [1.924, 7.746, 6.502], [0.167, 8.635, 1.991], [2.075, 3.592, 1.74], [2.248, 4.61, 5.851], [0.181, 2.574, 2.943], [8.245, 0.926, 8.999], [3.502, 0.559, 4.836], [8.859, 0.156, 6.62], [8.664, 4.527, 6.002], [3.338, 2.36, 6.417], [2.164, 1.057, 2.587], [4.035, 2.528, 3.274], [4.591, 4.537, 1.813], [0.88, 8.797, 4.361], [0.246, 5.793, 1.017], [6.258, 4.367, 6.125], [0.567, 6.449, 5.046], [5.07, 7.913, 3.498], [7.485, 4.307, 3.742], [6.737, 5.169, 1.461], [0.857, 5.263, 7.914], [5.317, 2.858, 7.715], [0.606, 7.828, 8.559], [4.946, 5.923, 4.833], [8.092, 6.51, 3.083], [7.626, 2.386, 7.015], [5.834, 6.802, 7.094], [7.445, 5.226, 8.22]]}}, "structure_relaxed_by_dft": {"cubic_cell_side_angstrom": 9.015, "positions_angstrom": {"B": [[0.343, 5.805, 2.49], [0.937, 4.959, 5.216], [3.776, 7.916, 8.55], [2.913, 1.663, 3.851], [0.854, 8.316, 7.227], [5.388, 7.76, 8.244], [3.959, 3.332, 7.307], [4.253, 1.216, 6.048], [8.566, 5.426, 7.232], [8.901, 3.984, 3.177], [1.974, 1.838, 6.668], [5.305, 1.676, 8.589], [1.142, 6.443, 8.899], [7.437, 4.73, 5.237], [1.583, 7.656, 5.001], [5.463, 6.463, 3.737], [8.818, 8.523, 0.447], [4.693, 1.565, 2.283], [6.809, 1.063, 0.453], [3.357, 0.621, 1.716], [8.146, 1.01, 7.425], [2.976, 7.062, 7.222], [5.238, 5.806, 1.515], [6.248, 2.854, 6.512], [5.781, 3.929, 1.464], [8.858, 3.053, 6.247], [1.059, 0.091, 2.964], [6.057, 0.245, 8.156], [3.434, 8.016, 1.221], [3.153, 0.35, 0.077], [4.943, 4.566, 5.445], [4.417, 0.286, 7.674], [3.993, 8.217, 4.42], [6.124, 5.341, 7.475], [3.384, 3.951, 2.577], [1.816, 4.263, 7.238], [3.971, 1.85, 0.704], [4.732, 3.064, 4.472], [4.658, 6.835, 6.098], [8.666, 0.2, 5.096], [8.229, 6.789, 4.545], [1.467, 2.371, 2.383], [2.666, 2.939, 0.411], [4.924, 7.328, 0.853], [6.854, 5.593, 2.966], [2.761, 6.507, 8.775], [4.934, 8.604, 2.22], [6.265, 0.848, 2.061], [7.709, 5.936, 0.597], [8.24, 7.633, 2.146], [0.639, 4.361, 1.507], [6.319, 8.366, 0.76], [5.77, 2.256, 1.15], [3.479, 3.76, 5.663]], "H": [[8.066, 1.171, 4.699], [3.638, 6.109, 6.76], [3.099, 6.316, 4.445], [5.66, 3.625, 8.326], [2.131, 2.371, 4.393], [6.741, 7.137, 6.768], [0.8, 4.326, 4.084], [2.636, 0.355, 5.336], [5.491, 3.893, 4.06], [0.413, 6.597, 6.056], [1.744, 2.207, 0.132], [5.182, 5.072, 8.147], [8.907, 1.614, 0.362], [2.009, 0.437, 8.967], [7.066, 0.863, 2.932], [7.674, 2.86, 7.908], [8.936, 3.605, 0.883], [3.311, 4.794, 8.63], [6.873, 8.321, 4.12], [3.484, 5.815, 0.366], [6.939, 8.144, 5.688], [2.597, 7.4, 1.789], [0.559, 4.54, 8.61], [2.654, 7.252, 3.201], [7.338, 6.026, 5.142], [6.934, 3.467, 3.59], [1.537, 1.379, 5.694], [6.793, 0.24, 7.211], [2.086, 1.006, 7.474], [7.49, 4.267, 8.63], [3.078, 4.644, 3.501], [0.007, 2.559, 5.201], [8.792, 1.88, 3.553], [6.172, 1.445, 4.876], [0.806, 2.694, 8.113], [1.396, 6.089, 2.914], [8.329, 6.575, 6.943], [4.523, 8.008, 5.713]], "N": [[1.029, 2.93, 7.148], [7.549, 7.505, 0.858], [5.522, 2.019, 5.417], [7.537, 8.102, 4.874], [2.811, 7.274, 4.214], [2.966, 3.907, 8.24], [1.95, 7.799, 6.464], [0.177, 8.631, 1.962], [2.071, 3.596, 1.729], [2.225, 4.601, 5.813], [0.176, 2.557, 2.907], [8.269, 0.924, 8.963], [3.519, 0.568, 4.823], [8.884, 0.189, 6.593], [8.651, 4.526, 5.996], [3.365, 2.377, 6.405], [2.173, 1.051, 2.584], [4.018, 2.526, 3.273], [4.565, 4.554, 1.831], [0.866, 8.806, 4.334], [0.245, 5.794, 1.024], [6.266, 4.374, 6.145], [0.567, 6.459, 5.054], [5.085, 7.857, 3.504], [7.488, 4.309, 3.748], [6.675, 5.211, 1.497], [0.843, 5.221, 7.914], [5.338, 2.883, 7.718], [0.587, 7.802, 8.515], [4.888, 5.936, 4.948], [8.111, 6.516, 3.096], [7.651, 2.402, 6.998], [5.849, 6.81, 7.13], [7.447, 5.213, 8.245]]}}, "run_times": ["melt and quenches on learned NEPs in LAMMPS, and an anneal on PET-MAD-S 1.6, 6 runs (126 to 130 atoms): 7,805 to 8,184 s each on 4 vCPUs (AMD EPYC).", "r²SCAN+rVV10 relaxation in VASP, 6 runs (126 to 130 atoms): 548 to 1,349 s each on 16 vCPUs (AMD EPYC, Intel Xeon).", "r²SCAN response to a field in VASP, 4 runs (126 to 130 atoms): 528 to 612 s each on 16 vCPUs (AMD EPYC).", "r²SCAN+rVV10 force constants in VASP, 4 runs (126 to 130 atoms): 523 to 632 s each on 16 vCPUs (Intel Xeon).", "r²SCAN+rVV10 elastic constants in VASP, 5 runs (126 to 130 atoms): 948 to 1,407 s each on 16 vCPUs (AMD EPYC).", "HSE06 levels in VASP, 4 runs (126 to 130 atoms): 67 to 88 s each on 16 vCPUs (AMD EPYC).", "r²SCAN optical spectrum in VASP, 4 runs (126 to 130 atoms): 243 to 470 s each on 16 vCPUs (AMD EPYC).", "r²SCAN+rVV10 elastic constants in VASP, with no result: 484 s on 16 vCPUs (AMD EPYC)."]}